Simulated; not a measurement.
{"formula": "BaSn(BO3)2", "space_group": "R-3", "property": "effective masses", "method": {"name": "r²SCAN without spin–orbit coupling or phonons, as the bare bands' conductivity masses, averaged over each edge's carriers at 300 K", "program": "The DFT code and BoltzTraP2 26.3.1", "known_error": "We have no test on bands as narrow as its holes', whose masses depend strongly on the functional, and whose real carriers often hop as small polarons, while in our tests the electrons' masses of 12 semiconductors were 8% off HSE06's."}, "notes": ["A carrier's mass is the harmonic mean over directions.", "The distance to the next band is the least at one k-point, among the states within 0.1 eV of the edge.", "Coordinates of k are in the reciprocal axes of the conventional cell.", "The remaining notes are on the crystal's structure and ground state.", "The gap in r²SCAN is typically 20 to 30% too narrow, by our tests."], "values": {"electron_mass_mₑ": 0.69, "electron_masses_by_direction_mₑ": {"in the ab plane": 0.55, "along c": 1.4}, "electron_density_of_states_mass_mₑ": 0.72, "effective_density_of_conduction_states_at_300_K_per_cm3": 1.5e+19, "conduction_bottom_at": "Γ", "distance_to_the_next_conduction_band_eV": 2.16, "hole_mass_mₑ": 5.5, "hole_masses_by_direction_mₑ": {"in the ab plane": 4.6, "along c": 9.3}, "hole_density_of_states_mass_mₑ": 13, "effective_density_of_valence_states_at_300_K_per_cm3": 1.2e+21, "valence_top_at": "zone-boundary point k = (0.5, 0, 0.5)", "distance_to_the_next_valence_band_eV": 0.1}, "structure": {"cell": {"a": 5.039, "c": 17.624}, "sites": [["Ba", "3a", 0, 0, 0], ["Sn", "3b", 0, 0, 0.5], ["B", "6c", 0, 0, 0.2315], ["O", "18f", 0.0335, 0.4337, 0.9021]], "relaxed_in": "r²SCAN", "starting_structure": "a calculated one, made by putting other elements into a structure from the Materials Project or the Crystallography Open Database and relaxing it with the learned potential PET-OMat"}, "ground_state": {"method": "r²SCAN", "program": "dft", "energy_above_hull_meV_per_atom": 0, "magnetic_order": "none"}, "run_times": {"this_property": ["r²SCAN single point with band energies, 2 runs (10 atoms, 81 k-points): 8 s (bands at 75 k-points) and 9 s (bands at 78 k-points) on 4 vCPUs (AMD EPYC).", "r²SCAN single point with band energies, 3 runs (10 atoms, 81 k-points): from 9 s to 12 s (both of those: bands at 320 k-points) on 16 vCPUs (AMD EPYC), summing to 31 s.", "BoltzTraP2, band interpolation and Boltzmann transport (10 atoms, 3 bands, 413 irreducible k-points): 10 s on 4 vCPUs (AMD EPYC).", "Together these used 10 vCPU-minutes."]}}